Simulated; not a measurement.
{"formula": "Fe2CoPd5", "space_group": "Pbam", "property": "Bader charges", "method": {"name": "r²SCAN, with Bader's analysis of the density", "program": "our DFT code", "known_error": "In our tests on over 100 crystals, our DFT code's and VASP's mean charges of an element differed by 0.01 e in the median, and by about 0.3 e at most, in perchlorates, where our DFT code's match a calculation with all the electrons."}, "notes": ["A Bader charge is not an oxidation state: in a salt it's usually smaller, and in an alloy it also counts how the atoms share the space.", "Our own script averages the atoms' charges, and gives any maximum of the density on a bond between two like atoms of a non-metal or metalloid to those atoms.", "Electrons between the atoms, as in an electride, count as an atom's unless the density has a maximum there.", "The remaining notes are on the crystal's structure and ground state.", "r²SCAN puts the magnetic metals Cr, Fe and Co too low in energy beside many of their compounds, so one that has been made can seem unstable, most of all where that element is among its competing phases.", "r²SCAN can give a metal moments that are too large, or that the real one lacks, and can choose the wrong order."], "structure": {"cell": {"a": 5.4, "b": 10.804, "c": 3.81}, "sites": [["Fe", "4g", 0.2485, 0.1217, 0], ["Co", "2b", 0, 0, 0.5], ["Pd", "2d", 0, 0.5, 0.5], ["Pd", "4g", 0.2378, 0.8801, 0], ["Pd", "4h", 0.0131, 0.2455, 0.5]], "relaxed_in": "r²SCAN", "starting_structure": "a calculated one from the Alexandria database"}, "values": {"mean_charges_e": {"Fe": 0.76, "Co": 0.32, "Pd": -0.37}, "mean_basin_volumes_Å3": {"Fe": 10.7, "Co": 11.3, "Pd": 15.7}}, "ground_state": {"method": "r²SCAN", "program": "our DFT code", "energy_above_hull_meV_per_atom": 36, "magnetic_order": "ferromagnetic"}, "run_times": {"this_property": ["Our DFT code, r²SCAN single point with Bader charges (16 atoms, 420 k-points, spin-polarised): 2.9 min on 16 vCPUs (Intel Xeon)."]}}